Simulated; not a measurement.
{"formula": "BaSn5", "space_group": "P6/mmm", "property": "relaxed structure and ground state", "method": {"name": "r²SCANh", "program": "dft", "in_general": "The crystal is relaxed with density functional theory in a plane-wave PAW code, using r²SCANh, a hybrid of r²SCAN with a tenth of exact exchange, with spin. DFT starts from a learned potential's guess (PET-MAD or PET-OMat) where that lies near the starting structure, and from the starting structure too where the guess goes far. A few collinear magnetic orders are tried wherever a moment survives, and the relaxation keeps the starting symmetry unless such an order lowers it. All this is at 0 K, for perfectly ordered crystals, without zero-point energy, spin–orbit coupling, a Hubbard U or long-range dispersion forces. Here r²SCAN relaxes each crystal first and searches its magnetic orders. r²SCANh then relaxes it again on a coarser k-mesh, and its energy is corrected to the usual mesh by the change that r²SCAN shows between the two. That leaves an error of about 2 meV per atom in an insulator, and up to 20 in a metal. Where both functionals give a crystal no moments and a gap of over 0.15 eV, and r²SCAN shows that the coarser mesh displaces its structure, that is corrected in the same way."}, "notes": ["r²SCANh began from r²SCAN's result, and ran on a coarser k-mesh. Its energy is corrected to the usual mesh by the change that r²SCAN shows between the two, which in a metal leaves it uncertain by 5 to 20 meV per atom."], "values": {"volume_Å3_per_atom": 29.94, "density_g_per_cm3": 6.76, "formation_energy_eV_per_atom": -0.258, "band_gap_eV": 0.0, "magnetic_order": "none"}, "structure": {"cell": {"a": 5.342, "c": 7.268}, "sites": [["Ba", "1a", 0, 0, 0], ["Sn", "1b", 0, 0, 0.5], ["Sn", "4h", "1/3", "2/3", 0.2943]], "relaxed_in": "r²SCANh", "starting_structure": "a calculated one from the Materials Project", "before_relaxation": {"space_group": "P6/mmm", "cell": {"a": 5.387, "c": 7.313}, "sites": [["Ba", "1a", 0, 0, 0], ["Sn", "1b", 0, 0, 0.5], ["Sn", "4h", "1/3", "2/3", 0.296]]}}, "notes_on_the_results": {"notes": ["Relaxed BaSn₅: space group P6/mmm, 6 atoms in the primitive cell, 29.94 Å³ per atom, 6.76 g/cm³", "Neighbours: Ba has 14 Sn (2 at 3.63 and 12 at 3.75 Å). Sn1 has 12 Sn at 3.43 Å and 2 Ba at 3.63 Å. Sn2 has 7 Sn (1 at 2.99, 3 at 3.08 and 3 at 3.43 Å) and 3 Ba at 3.75 Å.", "Formation energy: −0.258 eV per atom, from bcc Ba (space group Im-3m) and grey Sn (space group Fd-3m).", "Magnetism: no moments.", "r²SCAN had relaxed the crystal to 30.39 Å³ per atom.", "Band gap (r²SCANh): none, so it is a metal."]}, "run_times": {"this_calculation": ["r²SCAN single point, 6 runs (6 atoms): from 6 s (245 k-points, light settings) to 15 s (567 k-points) on 4 vCPUs, summing to 56 s.", "r²SCAN relaxation (6 atoms, 245 k-points, 5 steps): 9 s on 4 vCPUs (AMD EPYC).", "r²SCAN relaxation (6 atoms, 567 k-points, 5 steps): 6 s on 16 vCPUs (AMD EPYC).", "r²SCANh relaxation (6 atoms, 100 k-points, 4 steps): 67 s on 16 vCPUs (AMD EPYC).", "Together these used 24 vCPU-minutes."]}}